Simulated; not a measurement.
{"molecule": "IrF5", "what": "How iridium pentafluoride ionises, takes up an electron and breaks into ions, in the gas", "formula": "F5Ir", "about": "Each species is calculated as one molecule in vacuum, in its lowest form found. Molecules are chosen to fill series, and some have never been made.", "series": ["The ions of MF5, in the gas", "The ions of IrFₙ, in the gas", "Ions by the loss of F from MF5, in the gas", "Ions by the loss of F from IrFₙ, in the gas"], "method": {"program": "PySCF 2.15.1, with density fitting. Our own code converges most of its orbitals, by direct minimisation, moves the atoms, and does some of its sums in a faster order.", "structures": "Relaxed in ωB97X-D3(BJ) and def2-TZVP (def2-SVP on C and H past 12 atoms), with core potentials beyond Kr, and with diffuse s and p functions for an anion. Differences of its forces gave the harmonic vibrations. Hirshfeld's charges and spins rest on spherical, spin-restricted Hartree–Fock atoms in their ground configurations, with fractional fillings.", "search": "A neutral's shapes, conformers and spins were searched with the learned potential OrbMol-v2, and then with DFT. Each ion was relaxed in its likely spins, first in def2-SVP, from the neutral's structure, from forms that the potential proposed and, with up to 8 atoms, from stretched and bent ones. It's the lowest form that any start reached, even if its bonds changed. Other isomers weren't searched for, and may lie lower.", "energies": "Differences of single points on those structures, with all electrons and scalar relativity (X2C), in x2c-TZVPPall with diffuse s, p and d functions (on H, x2c-TZVPall with a diffuse s). Each electronic state is the lowest found in ωB97X-D3(BJ), and the other methods start from it. Open shells are unrestricted, and so is a singlet where that was found to lower it. The main method is ωB97M-V, whose VV10 term is added after convergence, and B2GP-PLYP is a double hybrid. Each species has the spin that is lowest in ωB97M-V, unless all three other functionals put another lower. PBE0, and r²SCAN more so, tend to spread a hole or an extra electron too widely, which makes such ions too stable. An anion counts only if it holds its electron, in ωB97M-V and at its own structure, since the energy of one that doesn't depends on the basis.", "CCSD(T)": "On BHandHLYP's determinant of the same state, in x2c-QZVPPall with diffuse s to f functions (on H, x2c-TZVPPall with diffuse s and p). The empty orbitals are cut to the natural ones with fillings over about 10⁻⁴, and MP2 adds the rest. The valence is correlated, with the outer core of groups 1 to 12 and the filled d shell of groups 13 and 14. It isn't extrapolated to a complete basis.", "shared_terms": "Every method's value includes the same spin–orbit shift, from two-component X2C with Boettger's screening, in a split-valence basis, with 30% exact and 70% non-collinear Slater exchange, whose spin part is scaled where a transition metal's spin would otherwise change. In tests that scaling itself lowered a state by up to 0.14 eV (2% of an ionisation energy), and which states had it isn't recorded. The shift can also miss much of a degenerate level's lowering, which matters most in small radicals of heavy metals. Adiabatic values and thresholds are for 0 K, with the same unscaled zero-point energies. Vertical ones have none. An affinity is positive where the anion lies below the neutral.", "neutrals_whose_search_was_refined_in_PBE0-D3(BJ)_in_dft": ["IrF5", "IrF4"]}, "checks_against_measurements": ["On 24 measured vertical ionisation energies of transition metals' compounds (d⁰ and d¹⁰ halides and oxides, metallocenes and two carbonyls), ωB97M-V is off by a mean of 0.22 eV (2.3%), which passes the limit of 5% that was set beforehand, as do its trends. It had no case like this one, so this counts as unchecked.", "On 23 measured adiabatic ionisation energies of transition metals' compounds (small oxides, carbonyls, Cp compounds and three monofluorides), ωB97M-V is off by a mean of 0.22 eV (2.9%), which passes the limit of 5% that was set beforehand, as do its trends. It had no case like this one, so this counts as unchecked.", "On 36 measured adiabatic electron affinities of transition metals' compounds (mostly oxides and carbonyls, with only two halides), ωB97M-V is off by a mean of 0.20 eV (9.8%), which passes the limit of 12% that was set beforehand, as do its trends. It had no case like this one, so this counts as unchecked.", "On 14 measured vertical detachment energies (two thirds of them of metal halides' closed-shell anions), ωB97M-V is off by a mean of 0.13 eV (2.7%), but that is too few to judge. It gave no value for 1 more. Its mean signed error is -2.0%, and its largest is 0.22 eV. Its differences between related molecules are 17% off, and 5 of the 5 that are clearly not zero have the right sign. The other methods' mean errors are PBE0-D3(BJ) 11.1% on 14, r²SCAN-D4 15.0% on 14, B2GP-PLYP-D3(BJ) 5.4% on 14, CCSD(T) 1.2% on 14.", "On 16 measured thresholds of dissociative ionisation (of halomethanes, three hydrides and three carbonyls), ωB97M-V is off by a mean of 0.25 eV (2.1%), which passes the limit of 3% that was set beforehand, as do its trends. It had no case like this one, so this counts as unchecked.", "Vertical affinities and the other thresholds have no check of their own."], "check_of_the_search": "120 of these molecules, of up to 25 atoms, were drawn at random and calculated again from other starts, with twice the search. Of 63 main-group ones, 59 kept their ionisation energies and adiabatic affinity within 0.05 eV (about 0.5% of an ionisation energy), and in 1 a value changed by over 0.2 eV or only one search found the ion. Of 57 with a transition metal, 54 kept their ionisation energies and adiabatic affinity within 0.05 eV (about 0.5% of an ionisation energy), and in none a value changed by over 0.2 eV or only one search found the ion.", "check_in_a_second_code": "Psi4 1.11 repeated ωB97M-V's single points for 56 small molecules drawn at random, from its own first guess and with no search for the electronic state. Of 99 adiabatic ionisation energies and affinities, 88 agree within 0.02 eV (about 0.2% of an ionisation energy, or 1% of an affinity), and 9 differ by over 0.1 eV. In 8 of those Psi4's total energies are the higher, as they would be if it stopped in a higher state. The median difference is 0.3 meV. ", "doubts": ["Some of these results are doubtful; see the notes after them."], "ionisation": {"vertical_ionisation_energy": {"eV": {"ωB97M-V": 12.57, "PBE0-D3(BJ)": 12.22, "r²SCAN-D4": 11.63, "B2GP-PLYP-D3(BJ)": 12.15, "CCSD(T)": 12.36}, "agreement": "They agree on its sign, and span 0.94 eV (7% of ωB97M-V's).", "of_which_eV": {"spin–orbit": 0.31}}, "adiabatic_ionisation_energy": {"eV": {"ωB97M-V": 12.27, "PBE0-D3(BJ)": 11.93, "r²SCAN-D4": 11.48, "B2GP-PLYP-D3(BJ)": 11.95, "CCSD(T)": 12.18}, "agreement": "They agree on its sign, and span 0.79 eV (6% of ωB97M-V's).", "of_which_eV": {"zero-point": 0.03, "spin–orbit": 0.3}}, "the_ion's_relaxation_from_the_neutral's_structure_in_ωB97M-V_eV": -0.32, "the_orbital_that_is_emptied_in_ωB97M-V": {"percent_on": {"Ir 5d": 54, "F 2p": 45}, "rms_radius_Å": 1.5, "without_that_electron_it_is_a": "quartet"}}, "attachment": {"vertical_electron_affinity": {"eV": {"ωB97M-V": 4.62, "PBE0-D3(BJ)": 4.33, "r²SCAN-D4": 3.88, "B2GP-PLYP-D3(BJ)": 4.44, "CCSD(T)": 4.58}, "agreement": "They agree on its sign, and span 0.74 eV (16% of ωB97M-V's).", "of_which_eV": {"spin–orbit": 0.11}}, "adiabatic_electron_affinity": {"eV": {"ωB97M-V": 5.08, "PBE0-D3(BJ)": 4.74, "r²SCAN-D4": 4.4, "B2GP-PLYP-D3(BJ)": 4.9, "CCSD(T)": 5.05}, "agreement": "They agree on its sign, and span 0.68 eV (13% of ωB97M-V's).", "of_which_eV": {"zero-point": 0.03, "spin–orbit": 0.04}}, "anion's_vertical_detachment_energy": {"eV": {"ωB97M-V": 5.39, "PBE0-D3(BJ)": 5.05, "r²SCAN-D4": 4.52, "B2GP-PLYP-D3(BJ)": 5.19, "CCSD(T)": 5.3}, "agreement": "They agree on its sign, and span 0.87 eV (16% of ωB97M-V's).", "of_which_eV": {"spin–orbit": -0.09}}, "the_ion's_relaxation_from_the_neutral's_structure_in_ωB97M-V_eV": -0.49, "the_extra_electron's_orbital_in_the_relaxed_anion_in_ωB97M-V": {"percent_on": {"Ir 5d": 66, "F 2p": 33}, "rms_radius_Å": 1.4, "without_that_electron_it_is_a": "triplet"}}, "breaking": {"a_threshold_is": "The least energy that an electron has to bring, for two parts at rest in their lowest forms. An ion can appear later than that, since no barrier or rate of breaking is calculated, and attachment happens only at the molecule's resonances, which aren't calculated either. A negative threshold means that the step gives out energy. To break a bond into neutrals or an ion pair, an electron usually has to excite the molecule first, which can take several eV more than the energy given. Only the breaks that are listed were calculated, and another, such as one within a ligand or the loss of H2 or HX, may need less.", "breaks": [{"parts": [{"species": "IrF4", "name": "iridium tetrafluoride", "spins": {"IrF4": "quartet", "IrF4⁺": "triplet", "IrF4⁻": "triplet"}, "in_ωB97M-V_eV": {"adiabatic ionisation energy": 12.26, "adiabatic electron affinity": 4.32}}, {"species": "F", "name": "fluorine atom", "spins": {"F": "doublet", "F⁺": "triplet", "F⁻": "singlet"}, "in_ωB97M-V_eV": {"adiabatic ionisation energy": 17.43, "adiabatic electron affinity": 3.34}}], "thresholds": [{"bond dissociation energy at 0 K": "IrF5 → IrF4 + F", "eV": {"ωB97M-V": 1.88, "PBE0-D3(BJ)": 1.93, "r²SCAN-D4": 2.18, "B2GP-PLYP-D3(BJ)": 1.92, "CCSD(T)": 1.85}, "agreement": "They agree on its sign, and span 0.33 eV (18% of ωB97M-V's).", "of_which_eV": {"zero-point": -0.06, "spin–orbit": 0.31}}, {"dissociative ionisation": "e⁻ + IrF5 → IrF4⁺ + F + 2 e⁻", "eV": {"ωB97M-V": 14.14, "PBE0-D3(BJ)": 13.94, "r²SCAN-D4": 13.79, "B2GP-PLYP-D3(BJ)": 13.83, "CCSD(T)": 13.99}, "agreement": "They agree on its sign, and span 0.35 eV (2% of ωB97M-V's).", "of_which_eV": {"zero-point": -0.04, "spin–orbit": 0.06}, "dissociation_energy_of_IrF5⁺_into_these_in_ωB97M-V_eV": 1.87}, {"dissociative ionisation": "e⁻ + IrF5 → IrF4 + F⁺ + 2 e⁻", "eV": {"ωB97M-V": 19.31, "PBE0-D3(BJ)": 19.36, "r²SCAN-D4": 19.71, "B2GP-PLYP-D3(BJ)": 19.29, "CCSD(T)": 19.17}, "agreement": "They agree on its sign, and span 0.54 eV (3% of ωB97M-V's).", "of_which_eV": {"zero-point": -0.06, "spin–orbit": 0.31}, "dissociation_energy_of_IrF5⁺_into_these_in_ωB97M-V_eV": 7.04}, {"dissociative attachment": "e⁻ + IrF5 → IrF4⁻ + F", "eV": {"ωB97M-V": -2.44, "PBE0-D3(BJ)": -2.15, "r²SCAN-D4": -1.64, "B2GP-PLYP-D3(BJ)": -2.3, "CCSD(T)": -2.46}, "agreement": "They agree on its sign, and span 0.82 eV (34% of ωB97M-V's).", "of_which_eV": {"zero-point": -0.11, "spin–orbit": 0.08}, "dissociation_energy_of_IrF5⁻_into_these_in_ωB97M-V_eV": 2.64}, {"dissociative attachment": "e⁻ + IrF5 → IrF4 + F⁻", "eV": {"ωB97M-V": -1.46, "PBE0-D3(BJ)": -1.29, "r²SCAN-D4": -1.1, "B2GP-PLYP-D3(BJ)": -1.43, "CCSD(T)": -1.49}, "agreement": "They agree on its sign, and span 0.39 eV (27% of ωB97M-V's).", "of_which_eV": {"zero-point": -0.06, "spin–orbit": 0.32}, "dissociation_energy_of_IrF5⁻_into_these_in_ωB97M-V_eV": 3.62}, {"ion pair": "e⁻ + IrF5 → IrF4⁺ + F⁻ + e⁻", "eV": {"ωB97M-V": 10.81, "PBE0-D3(BJ)": 10.72, "r²SCAN-D4": 10.5, "B2GP-PLYP-D3(BJ)": 10.47, "CCSD(T)": 10.65}, "agreement": "They agree on its sign, and span 0.34 eV (3% of ωB97M-V's).", "of_which_eV": {"zero-point": -0.04, "spin–orbit": 0.06}}]}], "notes": ["In ωB97M-V the lowest dissociative ionisation here is e⁻ + IrF5 → IrF4⁺ + F + 2 e⁻, at 14.14 eV. It's the lowest in the other methods too.", "In ωB97M-V the lowest dissociative attachment here is e⁻ + IrF5 → IrF4⁻ + F, at -2.44 eV. It's the lowest in the other methods too."]}, "structures": [{"species": "IrF5", "spin": "triplet", "⟨S²⟩_in_ωB97M-V": 2.01, "spins_relaxed": ["singlet", "triplet", "quintet"], "electronic_energies_of_other_low_spins_over_this_one_eV": {"singlet": {"ωB97M-V": 0.28, "PBE0-D3(BJ)": 0.27, "r²SCAN-D4": 0.24, "B2GP-PLYP-D3(BJ)": 0.29, "note": "This is a mixture of spins (⟨S²⟩ is 1.00 in ωB97M-V), so the pure singlet's gap may differ much. It's probably about twice as large."}, "quintet": {"ωB97M-V": 0.3, "PBE0-D3(BJ)": 0.19, "r²SCAN-D4": 0.04, "B2GP-PLYP-D3(BJ)": 0.27}}, "in_ωB97X-D3(BJ)": {"parts": [{"part": "Ir", "count": 1, "Hirshfeld_charge_e": 0.84, "Hirshfeld_spin": 1.31}, {"part": "F", "count": 1, "distances_Å": {"Ir–F": 1.821}, "Hirshfeld_charge_e": -0.1, "Hirshfeld_spin": 0.08}, {"part": "F", "count": 2, "distances_Å": {"Ir–F": 1.88}, "Hirshfeld_charge_e": -0.23, "Hirshfeld_spin": 0.1}, {"part": "F", "count": 2, "distances_Å": {"Ir–F": 1.829}, "Hirshfeld_charge_e": -0.14, "Hirshfeld_spin": 0.21}], "angles_degrees": {"F–Ir–F": [90, 91, 92, 99, 163, 177]}, "zero_point_energy_eV": 0.307, "harmonic_wavenumbers_cm⁻¹": "112 134 172 226 238 258 272 659 684 723 726 751", "atoms_Å": "Ir 0.000 0.000 0.000; F -1.130 -1.405 0.255; F -1.101 1.138 1.013; F 1.158 -1.068 -1.025; F -0.737 0.666 -1.536; F 1.072 -0.246 1.461"}}, {"species": "IrF5⁺", "spin": "quartet", "⟨S²⟩_in_ωB97M-V": 3.76, "spins_relaxed": ["doublet", "quartet"], "electronic_energies_of_other_low_spins_over_this_one_eV": {"doublet": {"ωB97M-V": 0.46, "PBE0-D3(BJ)": 0.44, "r²SCAN-D4": 0.41, "B2GP-PLYP-D3(BJ)": 0.46, "note": "This is a mixture of spins (⟨S²⟩ is 1.76 in ωB97M-V), so the pure doublet's gap may differ much."}}, "starts_relaxed": {"by the learned potential": 20, "by DFT": 14}, "in_ωB97X-D3(BJ)": {"parts": [{"part": "Ir", "count": 1, "Hirshfeld_charge_e": 1.11, "Hirshfeld_spin": 1.72}, {"part": "F", "count": 1, "distances_Å": {"Ir–F": 1.779}, "Hirshfeld_charge_e": 0.04, "Hirshfeld_spin": 0.16}, {"part": "F", "count": 4, "distances_Å": {"Ir–F": 1.809}, "Hirshfeld_charge_e": -0.04, "Hirshfeld_spin": 0.28}], "angles_degrees": {"F–Ir–F": [89, 97, 165]}, "zero_point_energy_eV": 0.334, "harmonic_wavenumbers_cm⁻¹": "135 165 169 230 270 271 299 727 772 781 782 790", "atoms_Å": "Ir 0.000 0.000 0.000; F -1.163 -1.313 0.294; F -0.881 1.293 0.907; F 1.182 -0.952 -0.983; F -0.730 0.622 -1.533; F 1.036 -0.274 1.457"}}, {"species": "IrF5⁻", "spin": "doublet", "⟨S²⟩_in_ωB97M-V": 0.75, "spins_relaxed": ["doublet", "quartet"], "electronic_energies_of_other_low_spins_over_this_one_eV": {"quartet": {"ωB97M-V": 0.33, "PBE0-D3(BJ)": 0.21, "r²SCAN-D4": 0.09, "B2GP-PLYP-D3(BJ)": 0.3}}, "starts_relaxed": {"by the learned potential": 38, "by DFT": 15}, "in_ωB97X-D3(BJ)": {"parts": [{"part": "Ir", "count": 1, "Hirshfeld_charge_e": 0.54, "Hirshfeld_spin": 0.76}, {"part": "F", "count": 1, "distances_Å": {"Ir–F": 1.893}, "Hirshfeld_charge_e": -0.25, "Hirshfeld_spin": -0.01}, {"part": "F", "count": 4, "distances_Å": {"Ir–F": 1.916}, "Hirshfeld_charge_e": -0.32, "Hirshfeld_spin": 0.06}], "angles_degrees": {"F–Ir–F": [90, 92, 93, 175]}, "zero_point_energy_eV": 0.274, "harmonic_wavenumbers_cm⁻¹": "102 105 202 220 223 236 257 579 596 596 638 670", "atoms_Å": "Ir 0.000 0.000 0.000; F -1.336 -1.340 0.033; F -1.079 1.227 1.001; F 1.201 -1.105 -1.004; F -0.676 0.743 -1.632; F 0.790 -0.627 1.629"}}], "notes_on_the_results": {"doubts": ["CCSD(T) is unsure, since its triples move it by 0.66 eV for the vertical ionisation energy.", "The spin–orbit shift, which is only rough for a transition metal's ions, is 0.32 eV for e⁻ + IrF5 → IrF4 + F⁻ (and over 0.3 eV for the adiabatic ionisation energy, the vertical ionisation energy and 2 more thresholds).", "The quintet of IrF4⁺ lies too close to its triplet to be sure of its spin.", "The singlet of IrF4⁺ lies too close to its triplet to be sure of its spin."]}, "run_times": ["ωB97X-D3(BJ) relaxations of a neutral species, with its vibrations, and its single points in four functionals and with spin–orbit coupling, and its ions at that structure, its Hartree–Fock orbitals and its dipole in small fields, in PySCF (6 atoms): 1,169 s on 8 vCPUs (AMD EPYC).", "CCSD(T) in a quadruple-zeta basis, in PySCF, 6 runs (6 atoms): 1,671 to 2,752 s each on 32 vCPUs (AMD EPYC, Intel Xeon).", "search over the ions' shapes, conformers and spins, with the learned potential OrbMol-v2, 2 runs (5 to 6 atoms): 28 to 41 s each on 4 vCPUs (AMD EPYC).", "ωB97X-D3(BJ) relaxations of a cation, with its vibrations, and its single points in four functionals and with spin–orbit coupling, in PySCF (6 atoms): 1,605 s on 8 vCPUs (AMD EPYC).", "ωB97X-D3(BJ) relaxations of an anion, with its vibrations, and its single points in four functionals and with spin–orbit coupling, in PySCF (6 atoms): 2,016 s on 8 vCPUs (AMD EPYC).", "ωB97X-D3(BJ) relaxations of a neutral species, with its vibrations, and its single points in four functionals and with spin–orbit coupling, and its ions at that structure, its Hartree–Fock orbitals and its dipole in small fields, in PySCF, 2 runs (1 to 5 atoms): 14 to 1,038 s each on 4 vCPUs (AMD EPYC).", "CCSD(T) in a quadruple-zeta basis, in PySCF, 6 runs (5 atoms): 852 to 3,665 s each on 16 vCPUs (AMD EPYC, Intel Xeon).", "ωB97X-D3(BJ) relaxations of a cation, with its vibrations, and its single points in four functionals and with spin–orbit coupling, in PySCF, 2 runs (1 to 5 atoms): 10 to 1,299 s each on 4 vCPUs (AMD EPYC).", "ωB97X-D3(BJ) relaxations of an anion, with its vibrations, and its single points in four functionals and with spin–orbit coupling, in PySCF, 2 runs (1 to 5 atoms): 13 to 1,185 s each on 4 vCPUs (AMD EPYC).", "CCSD(T) in a quadruple-zeta basis, in PySCF, 3 runs (1 atoms): 7 to 8 s each on 4 vCPUs (AMD EPYC)."]}